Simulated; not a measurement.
{"formula": "Yb3Pd", "space_group": "Pnma", "property": "electric field gradients and quadrupole couplings", "method": {"name": "r²SCAN", "program": "our DFT code", "known_error": "In our tests on 74 crystals, 83 quadrupole couplings of various elements lay typically 10% from the measured ones, and within 25% four times in five, though small ones can be far off."}, "notes": ["The gradients are for atoms at rest. Vzz is the tensor's principal value of largest size. A coupling is the size of eQVzz/h, for the isotope's tabulated quadrupole moment Q (Stone, IAEA, INDC(NDS)-0833, 2021). A site's number counts its element's sites in the structure's order.", "Spin–orbit coupling is left out, which can move the gradients at and beside Yb. In our tests it moved some heavy elements' by next to nothing, and Bi's in Bi₂Se₃ by over half.", "The gradient at Pd is what is left of large parts that cancel. In our repeats of gradients over 0.3 × 10²¹ V/m² that passed our other checks, our DFT code's and VASP's sizes differed by over a quarter at 3 of 36 sites of Pd and 12 of 55 of Pt.", "The remaining notes are on the crystal's structure and ground state.", "r²SCAN binds trivalent Yb too weakly, by about 0.6 eV for each Yb atom beyond its usual error, and divalent YbCl₂ by 0.4, in our tests against measurement. It also puts Yb's filled 4f levels too high, which narrows the gap of a compound of divalent Yb or closes it."], "caution": "Some of these results are doubtful; see the notes after them.", "values": {"sites": {"Yb1": {"Vzz_1e21_V_per_m2": null}, "Yb2": {"Vzz_1e21_V_per_m2": null}, "Pd": {"Vzz_1e21_V_per_m2": 5.51, "asymmetry": 0.32, "Vzz_axis": "at 29° to its shortest bond (to Yb)", "isotope": "105Pd", "quadrupole_coupling_size_MHz": 88.0, "highest_NQR_line_MHz": 25.9}}}, "structure": {"cell": {"a": 7.525, "b": 9.383, "c": 6.346}, "sites": [["Yb", "4c", 0.0349, 0.25, 0.1334], ["Yb", "8d", 0.1757, 0.0616, 0.6583], ["Pd", "4c", 0.3799, 0.25, 0.9462]], "relaxed_in": "r²SCAN", "starting_structure": "a calculated one from the Materials Project"}, "ground_state": {"method": "r²SCAN", "program": "our DFT code", "energy_above_hull_meV_per_atom": 0, "magnetic_order": "none"}, "notes_on_the_results": {"notes": ["In 10²¹ V/m², Vzz comes out as −12.1 (asymmetry 0.69) at Yb1 and +10.7 (asymmetry 0.33) at Yb2. That isn't given as a value, since the f shell may be partly filled, and this calculation can't be relied on for which of its orbitals are filled.", "By Löwdin's projections, Pd's d orbitals hold 9.33 electrons, and dxy + dx²−y² − (dxz + dyz)/2 − dz² is +0.01, with z along the axis of Vzz. These counts move charge from anions to cations, so they compare only between sites with like neighbours, and to about 0.03 electron. A positive imbalance makes Vzz more positive, but uneven p orbitals, which aren't counted, often outweigh it.", "The remaining notes are on the crystal's structure and ground state.", "Spin–orbit coupling takes the ground state's density of states at the Fermi level from 0.89 to 5.93 per eV per atom. So large a change may come from a sharp peak, and is then unreliable."]}, "run_times": {"this_property": ["Our DFT code, r²SCAN single point with electric field gradients, 2 runs (16 atoms): 41 s (200 k-points) and 88 s (420 k-points) on 16 vCPUs (AMD EPYC).", "Our DFT code, r²SCAN single point (16 atoms, 200 k-points): 56 s on 16 vCPUs (AMD EPYC).", "Together these used 49 vCPU-minutes."]}}